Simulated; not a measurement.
{"subject": "Diffusion of Pb along the coincidence interface of Rh(111) with O-terminated α-quartz SiO2(0001)", "series": ["Solutes and the host's own atoms diffusing along the coincidence interface of Rh(111) with O-terminated α-quartz SiO2(0001), in which the moving element changes", "Diffusion of Pb along interfaces of Rh (fcc), in which the liner or cap changes"], "method": "Plane-wave PAW r²SCAN, at a cutoff of 540 eV, with no spin–orbit coupling, zero-point energy, tunnelling or entropy. The periodic cell has 160 sites and one defect, 9.7 Å from its images. Its size is fixed, as are the atoms at its second interface, 14.8 Å away through the Rh and 11.1 Å on the other side. The perfect crystal's cell has 108 sites, and meshes that are about as dense. A learned potential proposed the defect's forms and the hops between them, some of several atoms at once, from 4.5 Å into the Rh, where heights are negative, to 1.0 Å beyond the interface. The guest wasn't tried on the sites of the SiO2 or inside that, where it may lie lower. An optimiser of ours then relaxed on r²SCAN's forces the forms that might be lowest, and the forms and saddles of the lowest routes, aiming at 0.03 eV/Å, on 6 k-points and with a Gaussian smearing of 0.25 eV. Those runs had no spin. It passed by those of the host's hops that the potential, corrected by the case's DFT results, put about 0.3 eV or more under their route's top. For some lesser hop it found only a path that stays under the route's top, and no saddle. Hops in which atoms pass from site to site in a ring round the cell were left out. Each relaxed hop was traced from end to end, in steps that move no atom by more than about 1 Å, so a short one may have no points but its ends and its top. No frequencies were calculated. Each energy is a single point on 28 k-points, with a search for lower electronic states, extrapolated from a smearing of 0.15 eV. There the program solves a few k-points and interpolates to the rest, and the search's trials take a coarser mesh. The other methods are such single points on r²SCAN's deciding structures, on 28 k-points, scaled to their own volume of Rh: PBEsol (510 eV, lengths × 0.9943) and RPBE (510 eV, lengths × 1.0142). Lengths, charges and moments are r²SCAN's. A route is a chain of hops that carries Pb on without end, at least partly along the named direction, and its migration barrier is its highest point over that defect's lowest form. A guest and its vacancy or extra atom travel together, within about half the cell's width, so routes on which they part are left out. Each activation energy counts from the lowest state in its own cell, so where the interface binds the mover it can have a higher one than the crystal and still carry more. An activation energy adds the cost of forming that defect from the lowest state of Pb in the same cell, with the host's atoms taken from or given to the perfect crystal.", "known_errors": "In random cases without a gap, a second search, twice as hard and on another potential, changed the easiest direction's value by 0.03 eV on average (2% of the mean value), and by over 0.1 eV in 4 of 32, and the other direction's by 0.02 eV on average (1% of the mean value), and by over 0.1 eV in 3 of 32. In tests, mostly of metals' grain boundaries, a new search in a cell of about twice the area changed the easiest direction's value by 0.15 eV on average (8% of the mean value), and by over 0.1 eV in 7 of 12, and the other direction's by 0.13 eV on average (6% of the mean value), and by over 0.1 eV in 3 of 11. One ordered boundary or interface at 0 K isn't a real one, which is more disordered and has many routes.", "lab_check": "This sort missed its lab check, of activation energies along wires' interfaces. Differences between liners or caps were off by 0.39 eV, or 128% of their measured size. Real liners and caps are often amorphous, and ours are crystals.", "clean_interface": {"method": "r²SCAN", "surface_cells_of_wire_and_partner": [13, 4], "angle_between_their_shortest_lattice_vectors_deg": 13.9, "wire_strain_percent": 0, "partner_principal_strains_percent": [-1.5, -1.5], "wire_thickness_A": 14.8, "partner_thickness_A": 11.1, "wire_atoms_in_a_full_layer": 13, "wire_atoms_added_at_the_interface": 1, "wires_outer_layers": [{"atoms": 1, "spacing_from_the_partners_first_layer_A": -0.61}, {"atoms": 13, "spacing_from_the_partners_first_layer_A": 1.71}], "pairs_across_the_interface": {"Rh-O": {"shortest_A": 1.97, "within_2.5_A": {"pairs_per_nm2": 20.9, "mean_A": 2.13}}, "Rh-Si": {"shortest_A": 2.73, "within_3.04_A": {"pairs_per_nm2": 3.7, "mean_A": 2.9}}}, "work_of_parting_one_layer_within_the_wire_J_m2": 4.72, "found_by": "learned potentials' searches over translations and the number of the wire's atoms, with the lowest forms relaxed in r²SCAN. The orientation and termination were chosen, and the interface was kept sharp."}, "doubts": ["Some of these results are doubtful; see the notes after them."], "in_the_perfect_crystal": [{"defect": "Pb on a site", "searched": {"PET-MAD": {"starts": 5, "forms": 1}, "r²SCAN": {"forms": 1}}, "forms": [{"form": "A", "Pb": {"neighbours_A": {"Rh": [2.76, 2.76, 2.76, 2.76, 2.76, 2.76, 2.76, 2.76, 2.76, 2.76, 2.76, 2.76]}, "next_atom_beyond_those_A": 3.8, "Voronoi_volume_A3": 14.8, "from_the_nearest_Rh_site_A": 0.0, "Bader_charge_e": 0.6}, "over_the_lowest_form_eV": {"r²SCAN": 0.0}}], "lowest_form_over_the_lowest_state_of_Pb_here_eV": {"r²SCAN": 0.0, "PBEsol": 0.0, "RPBE": 0.0}}, {"defect": "Pb in place of Rh, with one Rh vacancy", "searched": {"PET-MAD": {"starts": 20, "forms": 4, "paths": 8}, "r²SCAN": {"forms": 2, "paths": 2}}, "forms": [{"form": "A", "Pb": {"neighbours_A": {"Rh": [2.68, 2.68, 2.69, 2.69, 2.76, 2.76, 2.84, 2.84, 2.84, 2.84, 2.91]}, "next_atom_beyond_those_A": 3.63, "Voronoi_volume_A3": 16.4, "from_the_nearest_Rh_site_A": 0.21, "Bader_charge_e": 0.59}, "emptiest_Rh_site_before_it_was_emptied": {"neighbours_A": {"Rh": [2.69, 2.69, 2.69, 2.69, 2.69, 2.69, 2.69, 2.69, 2.69, 2.69, 2.69, 2.69]}, "next_atom_beyond_those_A": 3.8, "Voronoi_volume_A3": 13.7}, "nearest_atom_to_that_site_now_A": 2.48, "Pb_to_that_A": 2.48, "over_the_lowest_form_eV": {"r²SCAN": 0.0}}, {"form": "B", "Pb": {"neighbours_A": {"Rh": [2.75, 2.75, 2.75, 2.75, 2.75, 2.76, 2.76, 2.76, 2.77, 2.77, 2.78, 2.78]}, "next_atom_beyond_those_A": 3.79, "Voronoi_volume_A3": 14.9, "from_the_nearest_Rh_site_A": 0.01, "Bader_charge_e": 0.59}, "emptiest_Rh_site_before_it_was_emptied": {"neighbours_A": {"Rh": [2.69, 2.69, 2.69, 2.69, 2.69, 2.69, 2.69, 2.69, 2.69, 2.69, 2.69, 2.69]}, "next_atom_beyond_those_A": 3.8, "Voronoi_volume_A3": 13.7}, "nearest_atom_to_that_site_now_A": 2.59, "Pb_to_that_A": 4.64, "over_the_lowest_form_eV": {"r²SCAN": 0.48}}], "lowest_form_over_the_lowest_state_of_Pb_here_eV": {"r²SCAN": 1.3, "PBEsol": 1.5, "RPBE": 1.2}, "main_hops": [{"hop": 1, "between_forms": ["A", "A"], "atoms_that_move_A": [["Pb", 2.28]], "Pb_at_the_top": {"neighbours_A": {"Rh": [2.53, 2.53, 2.53, 2.53]}, "next_atom_beyond_those_A": 3.0, "Voronoi_volume_A3": 18.2, "Bader_charge_e": 0.68}, "top_over_its_two_ends_eV": {"r²SCAN": [0.67, 0.67]}, "top_over_the_lowest_form_eV": {"r²SCAN": 0.67}}, {"hop": 2, "between_forms": ["A", "B"], "atoms_that_move_A": [["Rh", 2.56]], "Rh_at_the_top": {"neighbours_A": {"Rh": [2.45, 2.46, 2.47, 2.48]}, "next_atom_beyond_those_A": 2.86, "Voronoi_volume_A3": 17.3, "Bader_charge_e": 0.06}, "top_over_its_two_ends_eV": {"r²SCAN": [1.94, 1.47]}, "top_over_the_lowest_form_eV": {"r²SCAN": 1.94}}], "lowest_route_in_any_direction": {"hops_in_a_repeat": 7, "repeat_A": 2.69, "highest_hop": 2, "migration_barrier_eV": {"r²SCAN": 1.94, "PBEsol": 2.08, "RPBE": 1.8}}}, {"defect": "Pb as an interstitial, or on a site beside an interstitial Rh atom", "not_calculated": "The learned potential put this defect's forms, and any routes that it found, over 1 eV above another's."}], "at_the_interface": [{"defect": "Pb on a site", "searched": {"PET-MAD": {"starts": 42, "forms": 27}, "r²SCAN": {"forms": 4}}, "forms": [{"form": "A", "Pb": {"height_A": -0.34, "neighbours_A": {"O": [2.46, 2.64], "Rh": [2.72, 2.78, 2.82, 2.83, 2.85, 2.89, 3.15, 3.15]}, "next_atom_beyond_those_A": 3.23, "Voronoi_volume_A3": 17.3, "from_the_nearest_Rh_site_A": 0.68, "Bader_charge_e": 0.86}, "host_atoms_well_off_their_sites": 2, "over_the_lowest_form_eV": {"r²SCAN": 0.0}}, {"form": "B", "Pb": {"height_A": -0.59, "neighbours_A": {"Rh": [2.73, 2.74, 2.78, 2.78, 2.81, 2.81, 2.93, 2.96, 2.98], "O": [2.87, 3.07, 3.11, 3.28], "Si": [3.27]}, "next_atom_beyond_those_A": 3.54, "Voronoi_volume_A3": 17.4, "from_the_nearest_Rh_site_A": 0.36, "Bader_charge_e": 0.72}, "host_atoms_well_off_their_sites": 1, "over_the_lowest_form_eV": {"r²SCAN": 0.02}}], "lowest_form_over_the_lowest_state_of_Pb_here_eV": {"r²SCAN": 0.0, "PBEsol": 0.0, "RPBE": 0.12}}, {"defect": "Pb in place of Rh, with one Rh vacancy", "searched": {"PET-MAD": {"starts": 292, "forms": 342, "paths": 281}, "r²SCAN": {"forms": 23, "paths": 12, "further_tops_looked_at": 17}}, "forms": [{"form": "A", "Pb": {"height_A": -0.64, "neighbours_A": {"Rh": [2.65, 2.72, 2.83, 2.85, 2.87, 2.91, 2.95, 3.03], "O": [2.85, 3.15, 3.2]}, "next_atom_beyond_those_A": 3.37, "Voronoi_volume_A3": 19.0, "from_the_nearest_Rh_site_A": 0.4, "Bader_charge_e": 0.73}, "emptiest_Rh_site_before_it_was_emptied": {"height_A": -1.03, "neighbours_A": {"O": [2.17, 2.79], "Rh": [2.56, 2.61, 2.63, 2.64, 2.65, 2.68, 2.69, 2.71, 2.79], "Si": [3.04]}, "next_atom_beyond_those_A": 3.39, "Voronoi_volume_A3": 13.6}, "nearest_atom_to_that_site_now_A": 2.38, "Pb_to_that_A": 2.45, "host_atoms_well_off_their_sites": 1, "over_the_lowest_form_eV": {"r²SCAN": 0.0}}, {"form": "B", "Pb": {"height_A": -0.54, "neighbours_A": {"O": [2.35, 2.79, 3.0], "Rh": [2.68, 2.77, 2.79, 2.82, 2.82, 2.99, 3.01, 3.1]}, "next_atom_beyond_those_A": 3.21, "Voronoi_volume_A3": 17.4, "from_the_nearest_Rh_site_A": 0.38, "Bader_charge_e": 0.91}, "emptiest_Rh_site_before_it_was_emptied": {"height_A": -0.92, "neighbours_A": {"O": [2.27], "Rh": [2.61, 2.65, 2.67, 2.67, 2.68, 2.7, 2.71, 2.73, 2.77]}, "next_atom_beyond_those_A": 3.11, "Voronoi_volume_A3": 14.8}, "nearest_atom_to_that_site_now_A": 2.55, "Pb_to_that_A": 2.55, "host_atoms_well_off_their_sites": 1, "over_the_lowest_form_eV": {"r²SCAN": 0.62}}, {"form": "C", "Pb": {"height_A": -0.43, "neighbours_A": {"O": [2.18, 2.46], "Rh": [2.68, 2.73, 2.86]}, "next_atom_beyond_those_A": 2.93, "Voronoi_volume_A3": 18.2, "from_the_nearest_Rh_site_A": 0.42, "Bader_charge_e": 1.01}, "emptiest_Rh_site_before_it_was_emptied": {"height_A": -0.91, "neighbours_A": {"O": [2.27], "Rh": [2.61, 2.64, 2.65, 2.65, 2.69, 2.7, 2.74, 2.77, 2.79]}, "next_atom_beyond_those_A": 3.1, "Voronoi_volume_A3": 14.9}, "nearest_atom_to_that_site_now_A": 2.55, "Pb_to_that_A": 2.64, "host_atoms_well_off_their_sites": 3, "over_the_lowest_form_eV": {"r²SCAN": 0.92}}, {"form": "D", "Pb": {"height_A": -0.6, "neighbours_A": {"O": [2.41, 3.07, 3.09], "Rh": [2.68, 2.77, 2.83, 2.86, 2.87, 2.92, 2.93, 3.08]}, "next_atom_beyond_those_A": 3.38, "Voronoi_volume_A3": 18.4, "from_the_nearest_Rh_site_A": 0.36, "Bader_charge_e": 0.85}, "emptiest_Rh_site_before_it_was_emptied": {"height_A": -0.89, "neighbours_A": {"O": [2.26, 2.84, 3.05], "Rh": [2.64, 2.64, 2.64, 2.65, 2.68, 2.71, 2.71, 2.73, 2.74]}, "next_atom_beyond_those_A": 3.26, "Voronoi_volume_A3": 13.5}, "nearest_atom_to_that_site_now_A": 2.56, "Pb_to_that_A": 2.57, "over_the_lowest_form_eV": {"r²SCAN": 0.92}}, {"form": "E", "Pb": {"height_A": -0.45, "neighbours_A": {"O": [2.15, 2.43], "Rh": [2.65, 2.69]}, "next_atom_beyond_those_A": 2.94, "Voronoi_volume_A3": 16.8, "from_the_nearest_Rh_site_A": 0.53, "Bader_charge_e": 1.06}, "emptiest_Rh_site_before_it_was_emptied": {"height_A": -1.03, "neighbours_A": {"O": [2.17, 2.79], "Rh": [2.56, 2.61, 2.63, 2.64, 2.65, 2.68, 2.69, 2.71, 2.79], "Si": [3.04]}, "next_atom_beyond_those_A": 3.39, "Voronoi_volume_A3": 13.6}, "nearest_atom_to_that_site_now_A": 1.96, "Pb_to_that_A": 2.39, "host_atoms_well_off_their_sites": 4, "over_the_lowest_form_eV": {"r²SCAN": 1.01}}], "lowest_form_over_the_lowest_state_of_Pb_here_eV": {"r²SCAN": 0.05, "PBEsol": 0.08, "RPBE": 0.0}, "main_hops": [{"hop": 1, "between_forms": ["D", "B"], "atoms_that_move_A": [["Pb", 2.43], ["O", 0.95]], "Pb_at_the_top": {"height_A": -0.38, "neighbours_A": {"O": [2.4, 2.65, 2.76], "Rh": [2.55, 2.6, 2.89], "Si": [3.02]}, "next_atom_beyond_those_A": 3.29, "Voronoi_volume_A3": 19.7, "Bader_charge_e": 1.03}, "top_over_its_two_ends_eV": {"r²SCAN": [0.51, 0.81]}, "top_over_the_lowest_form_eV": {"r²SCAN": 1.43}}, {"hop": 2, "between_forms": ["E", "one that isn't listed"], "atoms_that_move_A": [["Rh", 2.8]], "Rh_at_the_top": {"height_A": -1.06, "neighbours_A": {"O": [2.08], "Rh": [2.4, 2.49, 2.76, 2.82], "Pb": [2.56]}, "next_atom_beyond_those_A": 3.25, "Voronoi_volume_A3": 16.9, "Bader_charge_e": 0.18}, "top_over_the_lowest_form_eV": {"r²SCAN": 2.55}}, {"hop": 3, "between_forms": ["E", "C"], "atoms_that_move_A": [["Rh", 2.87]], "Rh_at_the_top": {"height_A": -1.01, "neighbours_A": {"Rh": [2.38, 2.43, 2.76, 2.84], "O": [2.59], "Pb": [2.59]}, "next_atom_beyond_those_A": 3.25, "Voronoi_volume_A3": 18.5, "Bader_charge_e": 0.12, "moment_muB": 0.31}, "top_over_its_two_ends_eV": {"r²SCAN": [1.61, 1.7]}, "top_over_the_lowest_form_eV": {"r²SCAN": 2.62}}], "lowest_route_along_[-101]": {"hops_in_a_repeat": 21, "repeat_A": {"[-101]": 2.69, "[1-21]": 9.31}, "highest_hop": 3, "migration_barrier_eV": {"r²SCAN": 2.62, "PBEsol": 2.9, "RPBE": 2.32}}, "lowest_route_along_[1-21]": {"hops_in_a_repeat": 21, "repeat_A": {"[-101]": 2.69, "[1-21]": 9.31}, "highest_hop": 3, "migration_barrier_eV": {"r²SCAN": 2.62, "PBEsol": 2.9, "RPBE": 2.32}}}, {"defect": "Pb as an interstitial, or on a site beside an interstitial Rh atom", "searched": {"PET-MAD": {"starts": 320, "forms": 164, "paths": 773}, "r²SCAN": {"forms": 25, "paths": 7, "further_tops_looked_at": 20}}, "forms": [{"form": "A", "Pb": {"height_A": -0.36, "neighbours_A": {"O": [2.37, 2.74, 3.15], "Rh": [2.74, 2.77, 2.79, 2.79, 2.84, 2.88, 3.14, 3.17]}, "next_atom_beyond_those_A": 3.23, "Voronoi_volume_A3": 16.9, "from_the_nearest_Rh_site_A": 0.56, "Bader_charge_e": 0.89}, "Rh_atom_farthest_off_a_site": {"height_A": 1.01, "neighbours_A": {"O": [1.99, 2.02]}, "next_atom_beyond_those_A": 2.24, "Voronoi_volume_A3": 12.5, "from_the_nearest_Rh_site_A": 2.23}, "Pb_to_that_A": 4.36, "host_atoms_well_off_their_sites": 2, "over_the_lowest_form_eV": {"r²SCAN": 0.0}}, {"form": "B", "Pb": {"height_A": 1.32, "neighbours_A": {"O": [2.22, 2.5, 2.62, 2.83], "Rh": [2.79, 2.82, 2.92], "Si": [2.84]}, "next_atom_beyond_those_A": 3.05, "Voronoi_volume_A3": 16.5, "from_the_nearest_Rh_site_A": 2.68, "Bader_charge_e": 1.14}, "host_atoms_well_off_their_sites": 2, "over_the_lowest_form_eV": {"r²SCAN": 1.02}}, {"form": "C", "Pb": {"height_A": 1.32, "neighbours_A": {"O": [2.33, 2.34, 2.46]}, "next_atom_beyond_those_A": 2.77, "Voronoi_volume_A3": 17.0, "from_the_nearest_Rh_site_A": 2.69, "Bader_charge_e": 1.17}, "host_atoms_well_off_their_sites": 4, "over_the_lowest_form_eV": {"r²SCAN": 1.12}}], "main_hops": [{"hop": 1, "between_forms": ["B", "C"], "atoms_that_move_A": [["Pb", 4.26], ["O", 1.29], ["O", 1.21], ["O", 1.17], ["O", 1.1], ["O", 1.08], ["Si", 1.07], ["O", 1.0], ["O", 0.99], ["Si", 0.95], ["O", 0.88], ["O", 0.85], ["O", 0.84], ["Rh", 0.83]], "Pb_at_the_top": {"height_A": 1.02, "neighbours_A": {"O": [2.16, 2.28, 2.63, 2.75, 2.77], "Rh": [2.5]}, "next_atom_beyond_those_A": 2.81, "Voronoi_volume_A3": 14.3, "Bader_charge_e": 1.29}, "top_over_its_two_ends_eV": {"r²SCAN": [1.05, 0.95]}, "top_over_the_lowest_form_eV": {"r²SCAN": 2.06}}], "lowest_route_along_[-101]": {"hops_in_a_repeat": 5, "repeat_A": {"[-101]": 6.72, "[1-21]": 6.98}, "highest_hop": 1, "migration_barrier_eV": {"r²SCAN": 2.06, "PBEsol": 1.99, "RPBE": 1.62}}, "lowest_route_along_[1-21]": {"hops_in_a_repeat": 5, "repeat_A": {"[-101]": 6.72, "[1-21]": 6.98}, "highest_hop": 1, "migration_barrier_eV": {"r²SCAN": 2.06, "PBEsol": 1.99, "RPBE": 1.62}}}], "result": {"in the perfect crystal": {"carried_in_r²SCAN_by": "Pb in place of Rh, with one Rh vacancy", "activation_energy_eV": {"r²SCAN": 3.24, "PBEsol": 3.58, "RPBE": 3.0}}, "along [-101]": {"carried_in_r²SCAN_by": "Pb in place of Rh, with one Rh vacancy", "activation_energy_eV": {"r²SCAN": 2.68, "PBEsol": 2.98, "RPBE": 2.32}}, "along [1-21]": {"carried_in_r²SCAN_by": "Pb in place of Rh, with one Rh vacancy", "activation_energy_eV": {"r²SCAN": 2.68, "PBEsol": 2.98, "RPBE": 2.32}}, "segregation_energy_eV_negative_if_bound": {"r²SCAN": -1.67, "PBEsol": -1.72, "RPBE": -1.69}, "easiest_top_over_the_lowest_state_in_the_perfect_crystal_eV": {"r²SCAN": 1.01, "PBEsol": 1.26, "RPBE": 0.64}, "easiest_direction_less_the_perfect_crystal_eV": {"r²SCAN": -0.56, "PBEsol": -0.6, "RPBE": -0.67}, "agreement": "The methods agree on the sign. In r²SCAN, PBEsol and RPBE the activation energy is lower along the interface. They span 0.11 eV, or 16% of the largest.", "with_the_segregation_energy_counted": {"about": "That difference plus the segregation energy is the change in the activation energy of the flux of Pb, while it's dilute and in equilibrium with the perfect crystal. A strongly bound one soon fills its sites, and then gains less.", "easiest_direction_less_the_perfect_crystal_eV": {"r²SCAN": -2.23, "PBEsol": -2.32, "RPBE": -2.36}, "agreement": "The methods agree on the sign. In r²SCAN, PBEsol and RPBE that flux has a lower activation energy along the interface. They span 0.13 eV, or 6% of the largest."}, "log10_rates": {"about": "The common logarithm of (kT/h) exp(−E/kT), per second, with that activation energy as E. The prefactor is assumed, and entropies and correlation are left out, so it may be off by a few powers of ten.", "at_100_C": {"easiest direction": {"r²SCAN": -23.3, "PBEsol": -27.4, "RPBE": -18.4, "spread": 9.0}, "perfect crystal": {"r²SCAN": -30.9, "PBEsol": -35.5, "RPBE": -27.6, "spread": 7.9}}, "at_400_C": {"easiest direction": {"r²SCAN": -6.9, "PBEsol": -9.2, "RPBE": -4.2, "spread": 5.0}, "perfect crystal": {"r²SCAN": -11.1, "PBEsol": -13.7, "RPBE": -9.3, "spread": 4.4}}}}, "structures": {"of": "Pb in place of Rh, with one Rh vacancy, at the interface, relaxed in r²SCAN", "cell_A": [[9.4058, 2.3273, 0.0], [-6.7184, 6.982, 0.0], [1.2485, 0.1723, 25.9086]], "interface_at_z_A": 12.95, "symbols": "Si Si Si Si O O O O O O O O Rh Rh Rh Rh Rh Rh Rh Rh Rh Rh Rh Rh Rh O O O O O O O O Si Si Si Si O O O O O O O O Si Si Si Si O O O O O O O O Si Si Si Si O O O O O O O O Si Si Si Si O O O O O O O O Rh Rh Rh Rh Rh Rh Rh Rh Rh Rh Rh Rh Rh Rh Rh Rh Rh Rh Rh Rh Rh Rh Rh Rh Rh Rh Rh Rh Rh Rh Rh Rh Rh Rh Rh Rh Rh Rh Rh Rh Rh Rh Rh Rh Rh Rh Rh Rh Rh Rh Rh Rh Rh Rh Rh Rh Rh Rh Rh Rh Rh Rh Rh Rh Rh Rh Rh Rh Rh Rh Rh Rh Rh Rh Rh Rh Rh Pb", "lowest_form_A": [[6.76, 2.8, 22.11], [3.54, 5.82, 22.06], [2.09, 1.31, 22.21], [-1.37, 5.14, 22.06], [6.55, 1.61, 23.21], [3.37, 4.38, 22.75], [-4.51, 6.91, 23.08], [-1.42, 3.8, 22.94], [-1.53, 6.42, 23.09], [1.36, 2.38, 23.24], [3.61, 6.9, 23.31], [6.4, 4.16, 22.87], [-2.98, 6.44, 24.56], [2.43, 1.87, 24.94], [1.06, 4.14, 24.84], [-0.33, 6.39, 24.82], [5.12, 1.81, 24.82], [3.71, 4.15, 24.73], [2.33, 6.46, 24.86], [1.05, 8.77, 24.84], [6.4, 4.16, 24.82], [5.03, 6.44, 24.83], [3.72, 8.83, 24.82], [-0.25, 1.8, 24.83], [-1.66, 4.07, 24.86], [5.34, 1.39, 13.76], [1.2, 4.07, 13.8], [9.35, 1.72, 14.04], [5.47, 5.96, 13.63], [0.46, 6.57, 14.14], [4.0, 3.57, 13.56], [-3.65, 6.19, 14.23], [7.91, 4.01, 14.0], [1.22, 5.32, 14.85], [4.49, 2.49, 14.65], [-3.58, 4.66, 14.82], [8.84, 3.01, 14.86], [5.49, 3.17, 15.72], [2.69, 5.79, 15.3], [0.73, 1.54, 15.39], [-1.96, 4.67, 15.3], [0.44, 4.87, 16.21], [3.31, 1.73, 15.47], [5.04, 6.53, 16.14], [8.04, 2.51, 16.17], [6.56, 2.58, 16.79], [3.56, 6.09, 16.62], [1.99, 1.5, 16.39], [-1.06, 4.6, 16.7], [-0.62, 8.07, 17.19], [3.56, 4.77, 17.53], [-4.76, 7.08, 17.22], [-1.26, 3.14, 17.32], [-1.49, 5.73, 17.77], [1.96, 2.67, 17.5], [3.03, 7.32, 17.52], [6.58, 3.51, 18.1], [-0.97, 7.12, 18.45], [2.63, 3.8, 18.43], [3.78, 8.54, 18.29], [7.3, 4.87, 18.57], [-2.15, 7.78, 19.34], [1.44, 4.59, 19.16], [9.31, 2.39, 19.0], [6.19, 5.93, 18.98], [0.34, 6.91, 19.38], [3.58, 3.19, 19.56], [4.76, 8.02, 19.45], [-1.1, 2.3, 19.82], [1.07, 5.74, 20.23], [4.38, 2.05, 20.36], [5.68, 6.9, 20.16], [9.11, 3.31, 20.32], [5.81, 2.59, 20.82], [2.36, 6.27, 21.02], [1.17, 1.3, 20.88], [-2.49, 5.28, 20.91], [0.06, 5.18, 21.34], [3.57, 1.62, 21.69], [4.89, 6.0, 21.22], [8.28, 2.65, 21.54], [-2.91, 5.53, 1.05], [2.51, 0.88, 1.05], [1.17, 3.21, 1.11], [-0.21, 5.52, 1.03], [-1.54, 7.84, 1.12], [3.83, 3.2, 1.03], [2.49, 5.52, 1.12], [1.16, 7.87, 1.05], [6.53, 3.22, 1.04], [5.15, 5.53, 1.05], [3.85, 7.86, 1.06], [-0.19, 0.86, 1.11], [-1.55, 3.21, 1.11], [-1.54, 4.73, 3.28], [-2.86, 7.07, 3.29], [2.5, 2.41, 3.26], [1.15, 4.75, 3.27], [-0.19, 7.06, 3.26], [5.19, 2.41, 3.28], [3.85, 4.74, 3.26], [2.5, 7.06, 3.29], [7.87, 2.41, 3.25], [6.54, 4.74, 3.27], [-4.22, 4.75, 3.24], [-5.56, 7.07, 3.26], [-0.19, 2.41, 3.28], [-0.17, 3.97, 5.47], [-1.52, 6.3, 5.46], [3.85, 1.64, 5.48], [2.51, 3.97, 5.45], [1.17, 6.3, 5.47], [6.54, 1.64, 5.47], [5.19, 3.97, 5.46], [3.85, 6.3, 5.48], [2.51, 8.63, 5.47], [7.88, 3.96, 5.47], [-2.86, 3.97, 5.47], [-4.21, 6.3, 5.47], [1.17, 1.64, 5.47], [1.16, 3.21, 7.67], [-0.16, 5.54, 7.64], [-1.52, 7.86, 7.68], [3.87, 3.21, 7.65], [2.51, 5.52, 7.7], [1.18, 7.86, 7.67], [6.56, 3.2, 7.67], [5.21, 5.53, 7.64], [3.86, 7.84, 7.67], [-0.16, 0.87, 7.67], [-1.51, 3.2, 7.64], [-2.86, 5.52, 7.66], [2.51, 0.88, 7.68], [2.54, 2.44, 9.84], [1.2, 4.75, 9.9], [-0.18, 7.08, 9.82], [5.18, 2.42, 9.86], [3.85, 4.74, 9.86], [2.53, 7.07, 9.94], [7.89, 2.39, 9.92], [6.55, 4.72, 9.85], [5.22, 7.08, 9.83], [-5.53, 7.06, 9.88], [-0.17, 2.4, 9.85], [-1.48, 4.7, 9.85], [-2.87, 7.11, 9.87], [2.54, 4.12, 12.15], [1.1, 6.4, 12.08], [6.42, 1.66, 12.0], [5.23, 3.96, 11.93], [3.92, 6.37, 12.04], [2.5, 8.62, 12.07], [7.89, 3.96, 12.03], [-2.79, 3.96, 11.94], [-4.13, 6.26, 12.09], [-0.15, 4.03, 12.03], [-1.52, 6.26, 11.88], [-1.57, 6.5, 14.31], [1.42, 1.64, 12.32]], "top_of_the_easiest_route_A": [[6.76, 2.8, 22.11], [3.54, 5.82, 22.06], [2.09, 1.31, 22.21], [-1.37, 5.14, 22.06], [6.55, 1.61, 23.21], [3.37, 4.38, 22.75], [-4.51, 6.91, 23.08], [-1.42, 3.8, 22.94], [-1.53, 6.42, 23.09], [1.36, 2.38, 23.24], [3.61, 6.9, 23.31], [6.4, 4.16, 22.87], [-2.98, 6.44, 24.56], [2.43, 1.87, 24.94], [1.06, 4.14, 24.84], [-0.33, 6.39, 24.82], [5.12, 1.81, 24.82], [3.71, 4.15, 24.73], [2.33, 6.46, 24.86], [1.05, 8.77, 24.84], [6.4, 4.16, 24.82], [5.03, 6.44, 24.83], [3.72, 8.83, 24.82], [-0.25, 1.8, 24.83], [-1.66, 4.07, 24.86], [4.47, 1.6, 13.6], [0.86, 5.07, 13.66], [9.42, 1.83, 13.94], [5.52, 5.8, 13.62], [-0.1, 7.29, 14.63], [3.38, 3.77, 14.68], [-3.94, 6.07, 14.14], [8.24, 4.22, 13.93], [0.83, 6.02, 15.0], [4.28, 2.5, 15.0], [-3.72, 4.57, 14.81], [9.07, 3.15, 14.81], [5.7, 2.96, 15.6], [2.34, 6.38, 15.43], [1.02, 1.55, 15.38], [-2.16, 4.85, 15.36], [0.28, 5.07, 16.19], [3.57, 1.47, 16.06], [4.85, 6.44, 16.08], [8.25, 2.66, 16.14], [6.77, 2.56, 16.74], [3.36, 6.11, 16.65], [2.04, 1.38, 16.61], [-1.19, 4.77, 16.73], [-0.28, 8.08, 17.32], [3.31, 4.65, 17.33], [-4.88, 6.92, 17.3], [-1.31, 3.29, 17.32], [-1.6, 5.88, 17.82], [1.83, 2.52, 17.74], [3.04, 7.15, 17.84], [6.62, 3.58, 17.99], [-0.96, 7.23, 18.5], [2.52, 3.8, 18.45], [3.72, 8.47, 18.46], [7.28, 4.93, 18.54], [-2.18, 7.98, 19.23], [1.34, 4.65, 19.14], [9.24, 2.36, 19.08], [6.12, 5.94, 18.98], [0.21, 6.94, 19.58], [3.55, 3.37, 19.61], [4.74, 8.08, 19.64], [-1.13, 2.33, 19.8], [1.03, 5.75, 20.28], [4.34, 2.17, 20.34], [5.68, 6.9, 20.2], [9.08, 3.36, 20.34], [5.8, 2.65, 20.82], [2.38, 6.27, 21.01], [1.15, 1.34, 20.89], [-2.44, 5.28, 20.87], [0.11, 5.13, 21.44], [3.56, 1.65, 21.65], [4.93, 6.0, 21.28], [8.28, 2.69, 21.57], [-2.91, 5.52, 1.05], [2.52, 0.87, 1.04], [1.17, 3.2, 1.11], [-0.2, 5.51, 1.03], [-1.53, 7.83, 1.11], [3.84, 3.2, 1.03], [2.49, 5.52, 1.11], [1.17, 7.86, 1.04], [6.53, 3.21, 1.03], [5.15, 5.52, 1.04], [3.86, 7.86, 1.05], [-0.18, 0.85, 1.1], [-1.55, 3.2, 1.1], [-1.54, 4.72, 3.27], [-2.86, 7.05, 3.28], [2.51, 2.4, 3.25], [1.16, 4.73, 3.26], [-0.18, 7.04, 3.25], [5.2, 2.39, 3.27], [3.86, 4.72, 3.25], [2.51, 7.05, 3.28], [7.88, 2.39, 3.24], [6.55, 4.72, 3.26], [-4.21, 4.74, 3.23], [-5.55, 7.05, 3.25], [-0.18, 2.4, 3.27], [-0.17, 3.95, 5.45], [-1.51, 6.27, 5.46], [3.86, 1.62, 5.46], [2.52, 3.95, 5.44], [1.18, 6.28, 5.45], [6.55, 1.62, 5.46], [5.21, 3.94, 5.44], [3.87, 6.28, 5.46], [2.52, 8.6, 5.46], [7.9, 3.93, 5.47], [-2.85, 3.94, 5.47], [-4.2, 6.28, 5.46], [1.18, 1.62, 5.46], [1.18, 3.18, 7.63], [-0.16, 5.52, 7.62], [-1.5, 7.83, 7.68], [3.89, 3.17, 7.63], [2.54, 5.5, 7.65], [1.19, 7.83, 7.66], [6.57, 3.16, 7.65], [5.23, 5.5, 7.61], [3.88, 7.83, 7.66], [-0.15, 0.83, 7.67], [-1.49, 3.16, 7.65], [-2.84, 5.5, 7.65], [2.53, 0.83, 7.64], [2.54, 2.45, 9.72], [1.21, 4.72, 9.78], [-0.16, 7.05, 9.84], [5.21, 2.39, 9.87], [3.89, 4.7, 9.81], [2.56, 7.05, 9.89], [7.91, 2.38, 9.91], [6.6, 4.7, 9.8], [5.24, 7.03, 9.78], [-5.51, 7.07, 9.93], [-0.12, 2.4, 9.86], [-1.49, 4.71, 9.83], [-2.85, 7.07, 9.88], [2.49, 1.46, 11.94], [1.19, 6.28, 11.94], [6.44, 1.6, 12.04], [5.36, 3.9, 11.94], [3.9, 6.24, 11.99], [2.54, 8.61, 12.03], [8.01, 3.96, 12.0], [-2.8, 3.9, 11.92], [-4.2, 6.07, 12.06], [-0.11, 3.96, 11.96], [-1.49, 6.2, 11.95], [-2.0, 6.72, 14.32], [2.66, 3.94, 12.67]]}, "notes_on_the_results": {"doubts": ["For Pb as an interstitial, or on a site beside an interstitial Rh atom, at the interface: the host can rebuild around it into a structure that is 0.70 eV lower in r²SCAN, at the relaxations' settings. That was set aside, so its forms here are only metastable, and a route through rebuilt ones might have a lower top.", "For Pb as an interstitial, or on a site beside an interstitial Rh atom, at the interface: its highest hop along [-101] moves 14 atoms at once, by 17.5 Å in all, in a cell only 9.7 Å wide, so its barrier may depend on that width.", "For Pb as an interstitial, or on a site beside an interstitial Rh atom, at the interface: its highest hop along [1-21] moves 14 atoms at once, by 17.5 Å in all, in a cell only 9.7 Å wide, so its barrier may depend on that width."]}, "run_times": ["search for forms and paths on the learned potential PET-MAD, 39 runs (107 to 161 atoms): 2 to 3,478 s each on 8 vCPUs (AMD EPYC, AMD EPYC 9755, Intel Xeon).", "search for forms and paths on the learned potential PET-MAD, 4 runs (159 to 161 atoms): 61 to 8,928 s each on 16 vCPUs (AMD EPYC 9755, Intel Xeon).", "force constants on the learned potential PET-MAD, from which DFT's optimiser starts, 26 runs (159 to 161 atoms): 63 to 322 s each on 8 vCPUs (AMD EPYC, AMD EPYC 9755, Intel Xeon).", "r²SCAN relaxations of forms, paths and saddles in the DFT code, 43 runs (159 to 161 atoms): 13 to 410 s each on one H100.", "r²SCAN single point, with a search for lower electronic states, in the DFT code, 20 runs (107 to 161 atoms): 40 to 119 s each on one H100.", "PBEsol stresses of the perfect crystal, for its lattice, in the DFT code (1 atoms): 6 s on 16 vCPUs (AMD EPYC).", "PBEsol single point, with a search for lower electronic states, in the DFT code, 11 runs (107 to 161 atoms): 22 to 39 s each on one H100.", "RPBE stresses of the perfect crystal, for its lattice, in the DFT code (1 atoms): 5 s on 16 vCPUs (AMD EPYC).", "RPBE single point, with a search for lower electronic states, in the DFT code, 10 runs (107 to 161 atoms): 24 to 36 s each on one H100.", "RPBE single point, with a search for lower electronic states, in the DFT code (160 atoms): 27 s on one H200.", "r²SCAN relaxations of forms, paths and saddles in the DFT code, 5 runs (107 to 108 atoms): 344 to 655 s each on 8 vCPUs (AMD EPYC 9755).", "r²SCAN single point, with a search for lower electronic states, in the DFT code (108 atoms): 37 s on one H200."]}